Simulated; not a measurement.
{"formula": "CdS", "space_group": "P6_3mc", "property": "the gap and the moments in a hybrid functional", "method": {"name": "a hybrid functional, starting from the crystal as relaxed in r²SCAN+rVV10", "program": "dft", "settings": {"hybrid": "r2SCANh"}, "run_in": "r²SCANh", "as_run": ["The DFT code calculated the crystal as relaxed in r²SCAN+rVV10, with no atom moved, in r²SCANh, which has 10% exact exchange at every range, with the rest of exchange and correlation from r²SCAN."], "in_general": "Bands and any moments are made self-consistent in the hybrid from the ground state's magnetic order, with atoms held and without spin–orbit coupling. The less a crystal screens, the more exact exchange it needs. In our tests against 125 nonmagnetic solids' measured gaps, HSE06 was mostly nearer where PBE0 gave under 5 eV, which averaged 0.5 too wide. PBE0 was nearer above. Beyond 6.5 eV both fell short. The DFT code gives the levels and the moments, and our own scripts find the band edges among them."}, "notes": ["The DFT code calculated the crystal as relaxed in r²SCAN+rVV10, with no atom moved, in r²SCANh, which has 10% exact exchange at every range, with the rest of exchange and correlation from r²SCAN."], "structure": {"cell": {"a": 4.146, "c": 6.731}, "sites": [["Cd", "2b", "1/3", "2/3", 0], ["S", "2b", "1/3", "2/3", 0.3773]], "relaxed_in": "r²SCAN+rVV10", "starting_structure": "a measured one from the Crystallography Open Database"}, "values": {"band_gap_by_r²SCANh_in_eV": 2.25}, "notes_on_the_results": {"notes": ["Band gap (r²SCANh): 2.25 eV, direct, at Γ. r²SCAN+rVV10's own gap is 1.61 eV, and direct."]}, "run_times": {"this_calculation": ["r²SCANh single point (4 atoms, 144 k-points): 8 s on 16 vCPUs (Intel Xeon)."]}}